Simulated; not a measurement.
{"formula": "Ti2PS10", "space_group": "P2_12_12", "property": "one free layer's structure and bands, and the energy to peel it off the crystal", "method": {"name": "r²SCAN+rVV10, with HSE06 for the gap that is marked so", "program": "dft", "known_error": "In our tests its exfoliation energies lay within the wide scatter of measurements for three crystals and 35% under the one measurement for a fourth, the gaps of 11 monolayers were on average a fifth narrower than tunnelling spectra give on a substrate (which itself narrows them), and the ionisation energies of three dichalcogenides were within 0.15 eV of the usual values on a substrate, so that with the narrow gaps their affinities came out 0.4 to 0.6 eV too large, while wide-gap BN's ionisation energy was 1.5 eV too small. Those tests were all without HSE06."}, "notes": ["The layer's values leave out spin–orbit coupling.", "The shortest contact between the crystal's layers is S–S.", "The layer was relaxed with about 14 Å of vacuum between its images, keeping its symmetry, and wasn't tested for distortions or unstable vibrations. Its cell is converged to about 0.3% by its stress, with any steps made between relaxations in fixed cells.", "The space group and the ground state are the bulk crystal's, as are the sizes of the errors in the later notes, though their warnings about the method hold for the layer too."], "caution": "Some of these results are doubtful; see the notes after them.", "structure": {"free_layer": {"layer_group_in_its_standard_setting": "p2_12_12", "cell": {"a": 12.981, "b": 13.147, "gamma": 90.0}, "columns": ["element", "x", "y", "height_Å"], "atoms": [["Ti", 0.2941, 0.746, -0.596], ["Ti", 0.7059, 0.254, -0.596], ["Ti", 0.4319, 0.2588, -0.52], ["Ti", 0.5681, 0.7412, -0.52], ["Ti", 0.0681, 0.7588, 0.52], ["Ti", 0.9319, 0.2412, 0.52], ["Ti", 0.2059, 0.246, 0.596], ["Ti", 0.7941, 0.754, 0.596], ["P", 0.4369, 0.8427, -2.842], ["P", 0.5631, 0.1573, -2.842], ["P", 0.0631, 0.3427, 2.842], ["P", 0.9369, 0.6573, 2.842], ["S", 0.4266, 0.9701, -4.122], ["S", 0.5734, 0.0299, -4.122], ["S", 0.3027, 0.7712, -3.15], ["S", 0.6973, 0.2288, -3.15], ["S", 0.4314, 0.234, -3.065], ["S", 0.5686, 0.766, -3.065], ["S", 0.1365, 0.6476, -1.298], ["S", 0.8635, 0.3524, -1.298], ["S", 0.2752, 0.3588, -1.183], ["S", 0.7248, 0.6412, -1.183], ["S", 0.0719, 0.1769, -0.977], ["S", 0.9281, 0.8231, -0.977], ["S", 0.4292, 0.6162, -0.906], ["S", 0.5708, 0.3838, -0.906], ["S", 0.4339, 0.8797, -0.826], ["S", 0.5661, 0.1203, -0.826], ["S", 0.1669, 0.8886, -0.673], ["S", 0.833, 0.1114, -0.673], ["S", 0.307, 0.1165, -0.56], ["S", 0.693, 0.8835, -0.56], ["S", 0.193, 0.6165, 0.56], ["S", 0.807, 0.3835, 0.56], ["S", 0.3331, 0.3886, 0.673], ["S", 0.667, 0.6114, 0.673], ["S", 0.0661, 0.3797, 0.826], ["S", 0.9339, 0.6203, 0.826], ["S", 0.0708, 0.1162, 0.906], ["S", 0.9292, 0.8838, 0.906], ["S", 0.4281, 0.6769, 0.977], ["S", 0.5719, 0.3231, 0.977], ["S", 0.2248, 0.8588, 1.183], ["S", 0.7752, 0.1412, 1.183], ["S", 0.3635, 0.1476, 1.298], ["S", 0.6365, 0.8524, 1.298], ["S", 0.0686, 0.734, 3.065], ["S", 0.9314, 0.266, 3.065], ["S", 0.1973, 0.2712, 3.15], ["S", 0.8027, 0.7288, 3.15], ["S", 0.0734, 0.4701, 4.122], ["S", 0.9266, 0.5299, 4.122]], "relaxed_in": "r²SCAN+rVV10"}, "bulk_crystal": {"cell": {"a": 13.092, "b": 13.19, "c": 7.198}, "sites": [["Ti", "4c", 0.0727, 0.2384, 0.4281], ["Ti", "4c", 0.201, 0.7521, 0.4262], ["P", "4c", 0.0593, 0.6595, 0.1102], ["S", "4c", 0.0603, 0.6212, 0.389], ["S", "4c", 0.0661, 0.8205, 0.6437], ["S", "4c", 0.0686, 0.8828, 0.3829], ["S", "4c", 0.072, 0.5323, 0.9334], ["S", "4c", 0.0688, 0.2605, 0.0719], ["S", "4c", 0.1456, 0.3515, 0.6677], ["S", "4c", 0.1708, 0.1114, 0.5986], ["S", "4c", 0.1925, 0.731, 0.0677], ["S", "4c", 0.1982, 0.3789, 0.405], ["S", "4c", 0.2265, 0.1361, 0.3365]], "relaxed_in": "r²SCAN+rVV10", "starting_structure": "a guess, made by putting other elements into another crystal's structure, and relaxing or resizing it with learned potentials"}}, "values": {"exfoliation_energy_meV_per_Å2": 14.7, "exfoliation_energy_meV_per_atom": 49, "layer_band_gap_eV": 0.95, "layer_gap_is_direct": true, "layer_valence_top_at": "Γ", "layer_conduction_bottom_at": "Γ", "layer_band_gap_hse06_eV": 1.75, "layer_ionisation_energy_eV": 6.09, "layer_electron_affinity_eV": 5.13, "layer_magnetic_order": "none", "layer_thickness_between_outermost_nuclei_Å": 8.24, "layer_strain_when_freed_percent": {"least": -0.8, "greatest": -0.3}, "layer_spacing_in_the_crystal_Å": 7.2, "shortest_contact_between_layers_Å": 3.21}, "ground_state": {"method": "r²SCAN+rVV10", "program": "dft", "energy_above_hull_meV_per_atom": 8, "magnetic_order": "none"}, "notes_on_the_results": {"notes": ["Where the edges lie is less sure than the gap, since other valleys may come close.", "In HSE06, by the DFT code, at the same positions and without spin–orbit coupling, the layer's gap is 1.75 eV, direct or nearly so. The crystal's gap in HSE06 is 1.72 eV.", "The remaining notes are on the crystal's structure and ground state.", "At its size, the gap in r²SCAN+rVV10 is typically 20 to 40% too narrow, by our tests, and can be under half the real one."]}, "run_times": {"this_property": ["r²SCAN+rVV10 single point, 12 runs (52 atoms): from 22 s to 56 s (both of those: 54 k-points) on 16 vCPUs, summing to 7.4 min.", "r²SCAN+rVV10 relaxation in a fixed cell, 4 runs (52 atoms, 9 k-points, cell with vacuum): from 39 s (7 steps) to 66 s (9 steps) on 16 vCPUs, summing to 3.5 min.", "r²SCAN+rVV10 single point with band energies, 2 runs (52 atoms, 9 k-points, cell with vacuum): 41 s (bands at 8 k-points) and 2.3 min (bands at 33 k-points) on 16 vCPUs.", "HSE06 single point with band energies, 2 runs (52 atoms, bands at 1 k-point): 20 s (4 k-points) and 43 s (2 k-points, cell with vacuum) on 32 vCPUs.", "Together these used 4.3 vCPU-hours."]}}